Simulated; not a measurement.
{"formula": "TmCuAl", "space_group": "P-62m", "property": "Bader charges", "method": {"name": "r²SCAN, with Bader's analysis of the density", "program": "our DFT code", "known_error": "In our tests on ten compounds of lanthanides with 4f in the core, our DFT code's charge on the lanthanide was 0.03 to 0.08 e higher than VASP's, and no other element's differed by more."}, "notes": ["Sites are numbered by element in the order of the structure's list, and are given only where an element's atoms differ by 0.05 e or more.", "A Bader charge is not an oxidation state: in a salt it's usually smaller, and in an alloy it also counts how the atoms share the space.", "Our own script averages the atoms' charges, and gives any maximum of the density on a bond between two like atoms of a non-metal or metalloid to those atoms.", "Electrons between the atoms, as in an electride, count as an atom's unless the density has a maximum there.", "The remaining notes are on the crystal's structure and ground state.", "Tm is calculated as trivalent, with its 4f electrons held in the core, so their moment and levels are left out. Its PAW file is pslibrary's, regenerated with an added f projector that was set by agreement with VASP."], "caution": "The crystal's structure or ground state is in some doubt; see the notes after the results.", "values": {"mean_charges_e": {"Tm": 1.48, "Cu": -1.89, "Al": 0.41}, "charges_of_unlike_sites_e": {"Cu1": -2.45, "Cu2": -1.61}, "mean_basin_volumes_Å3": {"Tm": 16.0, "Cu": 23.1, "Al": 15.5}}, "structure": {"cell": {"a": 6.922, "c": 3.945}, "sites": [["Tm", "3f", 0.4148, 0, 0], ["Cu", "1a", 0, 0, 0], ["Cu", "2d", "1/3", "2/3", 0.5], ["Al", "3g", 0.7639, 0, 0.5]], "relaxed_in": "r²SCAN", "starting_structure": "a calculated one from the Materials Project"}, "ground_state": {"method": "r²SCAN", "program": "our DFT code", "energy_above_hull_meV_per_atom": 0, "magnetic_order_without_4f_moments": "none"}, "notes_on_the_results": {"notes": ["The remaining notes are on the crystal's structure and ground state.", "Learned potentials relaxed some other structures of this formula and put them higher, and DFT didn't calculate them, so one may still be lower."]}, "run_times": {"this_property": ["Our DFT code, r²SCAN single point with Bader charges (9 atoms, 637 k-points): 70 s on 4 vCPUs (Intel Xeon)."]}}